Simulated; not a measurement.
{"formula": "KBa4U3O12", "space_group": "Im-3m", "property": "magnetic ordering temperature, exchange couplings and magnons", "method": {"name": "r²SCAN+U (U = 1 eV on uranium) fit to collinear orders' energies, with a classical Monte Carlo", "program": "The DFT code and UppASD 6.0.2", "known_error": "Our tests had too few crystals with such spins to give its error."}, "notes": ["The couplings are from the energies of collinear orders, with the relaxed crystal held. 11 runs were made, in cells of up to 40 atoms. The k-meshes have 18 to 27 points.", "The Curie–Weiss temperature is much rougher than an ordering temperature, and can have the wrong sign where couplings compete.", "With the same couplings, quantum spins S would have mean-field and Curie–Weiss temperatures (S + 1)/S times as large as these classical ones.", "With a U the couplings and magnons may still be too strong. Classical spins order too low, which can hide that in the temperature.", "The remaining notes are on the crystal's structure and ground state.", "The ground state's moments on uranium are the spins alone, without the orbital moments that spin–orbit coupling brings. The real moments on uranium, and their order, may be quite different, or they may vanish.", "In our tests on UO₂, CeO₂ and CeF₃, the gap in r²SCAN+U was about 1 to 3 eV too narrow (against the measured gaps in Chen and Kaltsoyannis, J. Phys. Chem. C 126, 11426, 2022; Lukens et al., Chemical Science, 2023; and Itoh et al., Journal of Luminescence, 2009).", "With spin–orbit coupling a gap in r²SCAN+U is usually too narrow, so it needn't be nearer the real one than the gap without.", "r²SCAN+U can choose the wrong magnetic order, or give one to a crystal that really has none."], "caution": "Some of these results are doubtful; see the notes after them.", "values": {"neel_temperature_K": null}, "structure": {"cell": {"a": 8.9}, "sites": [["K", "2a", 0, 0, 0], ["Ba", "8c", 0.25, 0.25, 0.25], ["U", "6b", 0, 0.5, 0.5], ["O", "12d", 0.25, 0, 0.5], ["O", "12e", 0.2764, 0, 0]], "relaxed_in": "r²SCAN+U (U = 1 eV on uranium)", "starting_structure": "a calculated one from the Alexandria database"}, "ground_state": {"method": "r²SCAN+U", "program": "dft", "energy_above_hull_meV_per_atom": 28, "magnetic_order": "antiferromagnetic"}, "notes_on_the_results": {"notes": ["Because of the f moments of U, none of the figures below is given as a value.", "They are fitted to E = −Σ J e·e over pairs of unit vectors, so a positive J favours parallel spins. There are 5 couplings, out to 8.9 Å, which take in those of longer bonds. The fit misses the energies by 0.00 meV per spin, where those energies span 4.8 meV per spin. The spins are U 1.0 μB, by the orders' net moments. Spin–orbit coupling is left out, and the functional describes the f moments of U badly, so what follows may be far from the truth.", "The chief couplings in meV, each with the first atom's number of such neighbours and how their spins lie: U–U −1.17 (4 at 4.45 Å, opposed), 0.00 (8 at 6.29 Å, parallel), −0.02 (8 at 7.71 Å, opposed), −0.03 (2 at 8.90 Å, parallel), −0.02 (4 at 8.90 Å, parallel).", "All of one atom's couplings add up to: U +4.68 meV. In such a sum each counts as positive where it favours this order. In the model, parallel spins lie 4.8 meV per spin above this order, with the structure held.", "In the model this order is stable against every small turn, so no spiral, canting or other order lies lower.", "In a classical Monte Carlo (UppASD) it orders at 12 K, against 18 K in mean field. The Curie–Weiss temperature is −19 K for these classical spins.", "Magnons, by UppASD's linear spin-wave theory without anisotropy: their band is 9.5 meV wide, and long waves travel at 3.7 km/s.", "The remaining notes are on the crystal's structure and ground state.", "The ground state's band edges weren't searched for again with spin–orbit coupling, so its gap with that may be too wide."]}, "run_times": {"this_property": ["r²SCAN+U single point, 9 runs (40 atoms, spin-polarised): from 41 s (3×3×3 k-mesh) to 1.8 min (18 k-points) on 16 vCPUs (Intel Xeon), summing to 11 min.", "r²SCAN+U single point, 2 runs (20 atoms, 3×3×3 k-mesh, spin-polarised): 38 to 50 s each on 4 vCPUs (Intel Xeon).", "UppASD, classical Heisenberg Monte Carlo temperature scan with the model's ground state and spin waves (6 spins and 78 couplings per cell, supercells of some thousands of spins): 21 s on 16 vCPUs (AMD EPYC).", "Together these used 3.0 vCPU-hours."]}}